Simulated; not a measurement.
{"formula": "Ta4C3N", "space_group": "Pm-3m", "property": "dilute substitutional solute", "of": {"solute": "Rh"}, "method": {"name": "r²SCAN supercell, relaxed in a fixed cell and corrected for its strain", "program": "dft", "known_error": "In pure non-magnetic metals, plain r²SCAN missed 22 measured heats of solution by 0.13 eV on average and up to 0.5, 32 changes of volume by 0.6 Å³ and up to 3.8, with transition metals' the worst, and 18 bindings with a vacancy by 0.07 eV and up to 0.2, and all three heats at saturation were 0.3 to 0.7 eV too high; no compound was checked."}, "notes": ["One atom of Rh took the place of one of Ta or C or N in a supercell of 72 atoms that repeats every 9.9 Å, and the atoms were relaxed in the fixed cell. Each of four unlike sites was calculated.", "No site between the atoms was calculated. Each relaxation kept its starting symmetry, so a lower form with less would have been missed. Zero-point motion and the entropy of vibrations are left out.", "An element's sites are numbered in the order in which the structure lists them.", "The values leave out spin–orbit coupling."], "structure": {"cell": {"a": 4.445}, "sites": [["Ta", "1a", 0, 0, 0], ["Ta", "3c", 0, 0.5, 0.5], ["C", "3d", 0.5, 0, 0], ["N", "1b", 0.5, 0.5, 0.5]], "relaxed_in": "r²SCAN", "starting_structure": "an ordered model of a disordered alloy, made by putting other elements into a structure from the Materials Project or the Crystallography Open Database and relaxing it with the learned potential PET-OMat"}, "values": {"replaces": "Ta", "site": ["Ta", "3c", 0, 0.5, 0.5], "heat_of_solution_from_its_element_eV": 1.78, "chemical_potential_of_the_replaced_atom_for_that_heat_from_its_element_eV": -1.38, "heat_of_solution_at_saturation_eV": 2.19, "change_of_volume_Å3_per_solute_atom": 0.9, "strongest_binding_with_a_neighbouring_vacancy_that_is_not_rare_at_that_chemical_potential_eV": 1.18, "that_vacancy_is_of": "C"}, "ground_state": {"method": "r²SCAN", "program": "dft", "energy_above_hull_meV_per_atom": 81, "magnetic_order": "none"}, "notes_on_the_results": {"notes": ["Its heat of solution on Ta2 is 1.78 eV, counted from fcc Rh (space group Fm-3m). That is for the growth of the host that favours the solute most, with a chemical potential, counted from the element at 0 K, of −1.38 eV for Ta, in equilibrium with elemental C and solid TaN from the Materials Project. It would be 2.45 eV on Ta1, 3.18 eV on C and 3.85 eV on N, in the growth that favours each. So those differences aren't site preferences. In a growth in which the host is poorest in Ta, the Rh prefers the site of Ta2 to that of C by 1.76 eV. In a growth in which the host is poorest in C, the Rh prefers the site of Ta2 to that of C by 1.05 eV. In a growth in which the host is poorest in N, the Rh prefers the site of Ta2 to that of C by 1.05 eV. At saturation the heat on Ta2 is 2.19 eV, with chemical potentials, counted from the elements at 0 K, of −0.41 eV for Rh and −1.38 eV for Ta, in equilibrium with elemental C, solid TaN from the Materials Project and solid TaRh₃ from the Materials Project. The higher that is, the less dissolves. The host lies 81 meV per atom above its competing phases, which set the chemical potentials. Its own atoms' are on average that much higher, and one element's may be several times that, which would shift the heats.", "Relaxing moves the nearest atoms: 4 C by 0.01 Å inwards on average; 2 N by 0.25 Å outwards on average. By the cell's stress and the host's bulk modulus, each atom of Rh would swell the crystal by 0.9 Å³, or 9% of a mean atom's volume. The Rh has next to no moment.", "Its binding energy with a vacancy of C at 2.22 Å is 1.18 eV, so they attract. There the Rh, which is on Ta2, moves 1.02 Å towards the empty site, which is 46% of the way. With other neighbours it is 0.96 eV for N at 2.22 Å, −0.12 eV for Ta1 at 3.14 Å and −0.23 eV for Ta2 at 3.14 Å. Each is counted from the solute and the vacancy in cells of their own, with every cell corrected for its strain. With the vacancy of C at 2.22 Å, the Rh has gone 46% of the way to that site, and the pair might part more easily by leaving it there. A lone vacancy takes 0.15 eV on Ta2, 0.26 eV on N, 0.37 eV on C and 1.62 eV on Ta1, in the growth for which the heat of solution is given. A kind that takes over 0.3 eV more than the cheapest is rare, and its binding doesn't count."]}, "run_times": {"this_property": ["Choice of a supercell: 2 s on 16 vCPUs (AMD EPYC).", "r²SCAN single point, 3 runs (8 atoms, 1,458 k-points): 8 to 10 s each on 4 vCPUs (AMD EPYC), summing to 27 s.", "r²SCAN single point, 28 runs: from 26 s (71 atoms, 3×3×3 k-mesh, spin-polarised) to 4.9 min (71 atoms, 162 k-points) on 16 vCPUs (AMD EPYC), summing to 57 min.", "r²SCAN relaxation in a fixed cell, 24 runs (3×3×3 k-mesh): from 21 s (72 atoms, 5 steps) to 4.2 min (71 atoms, 11 steps) on 16 vCPUs, summing to 32 min.", "Together these used 24 vCPU-hours.", "Its runs, timed or not, include those on the perfect crystal, but not any shared ones behind its elements' energies and its competing phases."]}}